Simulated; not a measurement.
{"formula": "Ce15B8N25", "space_group": "R-3c", "property": "relaxed structure and ground state", "method": {"name": "r²SCAN+D3", "program": "dft", "in_general": "The crystal is relaxed with density functional theory in a plane-wave PAW code, using r²SCAN+D3, with spin. That is r²SCAN, a meta-GGA functional, with the D3(BJ) correction for dispersion forces. DFT starts from a learned potential's guess (PET-MAD or PET-OMat) where that lies near the starting structure, and from the starting structure too where the guess goes far. A few collinear magnetic orders are tried wherever a moment survives, and the relaxation keeps the starting symmetry unless such an order lowers it. All this is at 0 K, for perfectly ordered crystals, without zero-point energy, spin–orbit coupling or a Hubbard U. D3 adds an attraction between pairs of atoms, whose strength goes by their elements and their numbers of neighbours. It is used with Becke–Johnson damping and without its three-body term. D4 has one, but its pair terms differ too, since they depend on charges and have other fitted numbers. In the binding between layers, chains or molecules, that difference outweighed the triples in about half of 38 crystals that we compared. For some elements the pairs' strength can change abruptly with the number of neighbours, which put steps of up to 75 meV per atom in the energies of their measured crystals as we scaled the cells. Such steps turned up with Cr, Mn, Fe, Co, Ni, Ge, Mo, Tc, Ru, Pd, In, Sn, W, Re, Tl and Pb, though seldom with some of them."}, "notes": ["r²SCAN leaves the 4f electron of trivalent Ce at the Fermi level, which can make an insulator a metal. A partly filled 4f shell has several states in r²SCAN, and a calculation can end in one that is up to 0.1 eV per atom above the lowest."], "values": {"volume_Å3_per_atom": 12.57, "density_g_per_cm3": 6.99, "formation_energy_eV_per_atom": -1.645, "band_gap_eV": 0.0, "magnetic_order": "ferromagnetic", "net_spin_moment_μB_per_formula_unit": 9.0, "largest_atomic_spin_moment_μB": 0.59}, "structure": {"cell": {"a": 14.164, "c": 20.838}, "sites": [["Ce", "18e", 0.1501, 0, 0.25], ["Ce", "36f", 0.0015, 0.2614, 0.8377], ["Ce", "36f", 0.018, 0.1604, 0.0706], ["B", "12c", 0, 0, 0.1652], ["B", "36f", 0.026, 0.4641, 0.6266], ["N", "6b", 0, 0, 0], ["N", "36f", -0.0009, 0.207, 0.9543], ["N", "36f", 0.0079, 0.4829, 0.422], ["N", "36f", 0.0192, 0.11, 0.833], ["N", "36f", 0.0485, 0.4555, 0.8213]], "relaxed_in": "r²SCAN+D3", "starting_structure": "a measured one from the Crystallography Open Database", "before_relaxation": {"space_group": "R-3c", "cell": {"a": 14.5, "c": 21.155}, "sites": [["Ce", "18e", 0.1494, 0, 0.25], ["Ce", "36f", 0.0018, 0.2597, 0.8373], ["Ce", "36f", 0.0161, 0.158, 0.0719], ["B", "12c", 0, 0, 0.165], ["B", "36f", 0.029, 0.469, 0.626], ["N", "6b", 0, 0, 0], ["N", "36f", 0.003, 0.207, 0.957], ["N", "36f", 0.0077, 0.4833, 0.4203], ["N", "36f", 0.0147, 0.1063, 0.8333], ["N", "36f", 0.044, 0.453, 0.821]]}}, "measured": ["The calculation began from the structure of COD 1511691 (Gaude et al., Journal of Solid State Chemistry, 1985, doi:10.1016/0022-4596(85)90311-1)."], "notes_on_the_results": {"notes": ["Relaxed Ce₁₅B₈N₂₅: space group R-3c, 96 atoms in the primitive cell, 12.57 Å³ per atom, 6.99 g/cm³", "Neighbours: Ce1 has 8 N at 2.39 to 2.73 Å, 4 B (2 at 2.74 and 2 at 2.77 Å) and 10 Ce at 3.62 to 3.75 Å. Ce2 has 8 N at 2.28 to 2.86 Å, 5 B (3 at 2.82 to 2.98 and 2 at 3.69 to 3.91 Å) and 9 Ce at 3.56 to 3.92 Å [2 more N at 4.01 to 4.09 Å]. Ce3 has 9 N at 2.33 to 2.98 Å, 5 B (3 at 2.89 to 2.93 and 2 at 3.75 to 3.89 Å) and 9 Ce at 3.56 to 3.92 Å. B1 and B2 have 3 N at 1.44 to 1.48 Å. N1 has 6 Ce at 2.61 Å. N2, N3 and N5 have 1 B at 1.45 to 1.48 Å and 5 Ce at 2.33 to 2.98 Å. N4 has 1 B at 1.44 Å and 5 Ce (2 at 2.28 to 2.39 and 3 at 2.71 to 2.83 Å).", "Formation energy: −1.645 eV per atom, from fcc Ce (space group Fm-3m), α-rhombohedral B (space group R-3m) and N₂ molecules.", "Magnetism: undecided, since a doubled cell would be over our limit of 160 atoms, and so no order that alternates from cell to cell was tried. The results here are for the lowest order that was found without doubling the cell, which is ferromagnetic, with a net moment of 9.00 μB per formula unit (μ₀M = 0.174 T). There too, the lowest states are too close to rank with confidence. The pairs that N bridges at over 140° are Ce–N–Ce at 5.10 to 5.42 Å (154 to 180°). The moments within atomic spheres, whose radii are about 0.4 of each atom's shortest bond and so grow with it, are Ce1 0.55, Ce2 0.48, Ce3 0.59, N1 −0.08 μB.", "This is the lowest state found from 80 collinear starts. On the structure relaxed from parallel spins, rougher runs with fewer k-points give the states these energies in meV per Ce, by the share of pairs that are opposed: parallel, 0; 1/3 of Ce2–Ce3 at 3.56 Å, 1/3 of Ce2–Ce2 at 3.66 Å, 1/3 of Ce2–Ce3 at 5.10 Å, 1/3 of Ce1–Ce3 at 5.15 Å and 1/3 at 5.19 Å, +1.7; half of Ce2–Ce3 at 3.56 Å, none of Ce2–Ce2 at 3.66 Å, half of Ce2–Ce3 at 5.10 Å, half of Ce1–Ce3 at 5.15 Å and half at 5.19 Å, +1.8. With each relaxed and with the full k-points, the best other state (half of Ce2–Ce3 at 3.56 Å, 2/3 of Ce2–Ce2 at 3.66 Å, half of Ce2–Ce3 at 5.10 Å, half of Ce1–Ce3 at 5.15 Å and half at 5.19 Å) lies 0.2 meV per Ce higher. The list leaves out further states, from +1.9 up.", "Band gap (r²SCAN+D3): none, or under 0.05 eV, as the valence and conduction bands touch or nearly do. The density of states at the Fermi level, averaged over about 0.1 eV, is 0.87 per eV per atom. Its spin polarisation is 99%, in favour of the majority spin. It is on the verge of being a half-metal, and isn't counted as one: the minority spin has a gap of 1.21 eV, with the Fermi level within 0.05 eV of its upper edge."]}, "run_times": {"this_calculation": ["The learned potential PET-MAD, first guess at the structure, which DFT may not use (96 atoms): 20 s on 4 vCPUs (AMD EPYC).", "r²SCAN+D3 single point, 21 runs (96 atoms): from 2.2 min (32 k-points, light settings) to 2.0 h (72 k-points, spin-polarised) on 16 vCPUs, summing to 7.5 h.", "r²SCAN+D3 single point, 64 runs (96 atoms, spin-polarised): from 14 min to 3.5 h (both of those: 32 k-points, light settings) on 32 vCPUs, summing to 83 h.", "r²SCAN+D3 relaxation, 4 runs (96 atoms): from 10 min (50 k-points, 8 steps) to 9.2 h (108 k-points, spin-polarised, 8 steps) on 16 vCPUs, summing to 14 h.", "r²SCAN+D3 relaxation, 2 runs (96 atoms, 50 k-points, spin-polarised): 2.7 h (8 steps) and 12 h (9 steps) on 32 vCPUs.", "r²SCAN+D3 single point, with its SCF unconverged, 63 runs (96 atoms, spin-polarised): from 9.5 min to 2.7 h (both of those: 32 k-points, light settings) on 16 vCPUs, summing to 40 h.", "r²SCAN+D3 relaxation, with its SCF unconverged, 4 runs (96 atoms, spin-polarised): from 26 min (50 k-points) to 2.0 h (108 k-points) on 16 vCPUs, summing to 4.4 h.", "r²SCAN+D3 relaxation, out of memory, 2 runs (96 atoms, spin-polarised): 5 s (50 k-points) and 12 s (108 k-points) on 32 vCPUs.", "r²SCAN+D3 single point, out of memory (96 atoms, 72 k-points, spin-polarised): 2 s on 32 vCPUs (AMD EPYC).", "r²SCAN+D3 single point, stopped by an error (96 atoms, 108 k-points, spin-polarised): 62 min on 16 vCPUs (AMD EPYC).", "r²SCAN+D3 single point with band energies, 2 runs (96 atoms, 108 k-points, spin-polarised): 24 min (bands at 11 k-points) and 27 min (bands at 32 k-points) on 16 vCPUs (Intel Xeon).", "s-dftd3, D3 dispersion energies at several volumes (96 atoms): 1 s on 4 vCPUs (AMD EPYC).", "Together these used 4198 vCPU-hours."]}}